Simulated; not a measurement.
{"formula": "NaCa2Al4(CO3)4(OH)8Cl", "space_group": "P4/nmm", "property": "band gap", "method": {"name": "HSE06, without phonons or spin–orbit coupling, but for the values that name the coupling", "program": "dft"}, "values": {"band_gap_eV": 7.22, "gap_type": "indirect", "valence_top_at": "A", "conduction_bottom_at": "Γ", "least_direct_gap_eV": 7.25, "least_direct_gap_at": "Γ", "band_gap_with_spin_orbit_eV": 7.22}, "structure": {"origin_choice": 2, "cell": {"a": 11.172, "c": 6.493}, "sites": [["Na", "2c", 0.25, 0.25, 0.0753], ["Ca", "4d", 0, 0, 0], ["Al", "8h", 0.0952, 0.9048, 0.5], ["H", "8i", 0.25, 0.5564, 0.2619], ["H", "8j", 0.121, 0.121, 0.4171], ["C", "8i", 0.25, 0.5115, 0.8449], ["O", "8i", 0.25, 0.0371, 0.0221], ["O", "8i", 0.25, 0.5937, 0.397], ["O", "8j", 0.0607, 0.0607, 0.3877], ["O", "16k", 0.0367, 0.6497, 0.2411], ["Cl", "2c", 0.25, 0.25, 0.5286]], "relaxed_in": "r²SCAN+rVV10", "starting_structure": "a measured one from the Crystallography Open Database"}, "ground_state": {"method": "r²SCAN+rVV10", "program": "dft", "energy_above_hull_meV_per_atom": 0, "band_gap_eV": 5.87, "magnetic_order": "none"}, "notes_on_the_results": {"notes": ["Spin–orbit coupling doesn't change the gap in r²SCAN on this structure, and so is taken not to change HSE06's."], "on_the_method": {"known_error": "In our tests on 19 crystals other than halides to which it gave over 6 eV, HSE06 missed the measured gap, mostly an edge of absorption, by 0.65 eV on average, and was usually too narrow."}}, "run_times": {"this_property": ["HSE06 single point with band energies (80 atoms, 8 k-points, bands at 2 k-points): 39 s on 32 vCPUs (AMD EPYC).", "r²SCAN single point (80 atoms, 12 k-points): 25 s on 4 vCPUs (AMD EPYC).", "r²SCAN single point (80 atoms, 54 k-points): 15 s on 16 vCPUs (AMD EPYC).", "r²SCAN single point with band energies, 2 runs (80 atoms, 12 k-points): 19 s (bands at 12 k-points) and 25 s (bands at 31 k-points) on 16 vCPUs (AMD EPYC).", "r²SCAN+SOC single point with band energies (80 atoms, 12 k-points, with a search for the band edges over many further k-points): 59 s on 16 vCPUs (AMD EPYC).", "Together these used 54 vCPU-minutes.", "Of these, the runs added for a study of the band edges with spin–orbit coupling (methods run: r²SCAN, r²SCAN+SOC) used 33 vCPU-minutes.", "A calculation may also rest on runs that weren't added for it."]}}